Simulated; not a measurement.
{"formula": "BaYBSe4", "space_group": "P2_1/m", "property": "electric field gradients and quadrupole couplings", "method": {"name": "r²SCAN+rVV10", "program": "dft", "known_error": "In our tests on 74 crystals, 83 quadrupole couplings of various elements lay typically 10% from the measured ones, and within 25% four times in five, though small ones can be far off."}, "notes": ["The gradients are for atoms at rest. Vzz is the tensor's principal value of largest size. A coupling is the size of eQVzz/h, for the isotope's tabulated quadrupole moment Q (Stone, IAEA, INDC(NDS)-0833, 2021). A site's number counts its element's sites in the structure's order.", "The remaining notes are on the crystal's structure and ground state.", "The gap in r²SCAN+rVV10 is typically 20 to 30% too narrow, by our tests."], "caution": "Some of these results are doubtful; see the notes after them.", "structure": {"cell": {"a": 6.417, "b": 6.679, "c": 8.591, "beta": 108.42}, "sites": [["Ba", "2e", 0.2257, 0.25, 0.4299], ["Y", "2e", 0.2665, 0.25, 0.9454], ["B", "2e", 0.7088, 0.25, 0.8159], ["Se", "2e", 0.8938, 0.25, 0.6529], ["Se", "2e", 0.8988, 0.25, 0.061], ["Se", "4f", 0.4964, 0.5043, 0.2262]], "relaxed_in": "r²SCAN+rVV10", "starting_structure": "a calculated one from the Alexandria database"}, "values": {"sites": {"Ba": {"Vzz_1e21_V_per_m2": 6.44, "asymmetry": 0.09, "isotope": "137Ba", "quadrupole_coupling_size_MHz": 36.7, "highest_NQR_line_MHz": 18.4}, "Y": {"Vzz_1e21_V_per_m2": -5.6, "asymmetry": 0.99}, "B": {"Vzz_1e21_V_per_m2": -0.29, "asymmetry": 0.75, "Vzz_axis": "along b", "isotope": "11B", "quadrupole_coupling_size_MHz": 0.281, "highest_NQR_line_MHz": 0.153}, "Se1": {"Vzz_1e21_V_per_m2": 21.8, "asymmetry": 0.14}, "Se2": {"Vzz_1e21_V_per_m2": 20.5, "asymmetry": 0.01}, "Se3": {"Vzz_1e21_V_per_m2": 18.6, "asymmetry": 0.02}}}, "ground_state": {"method": "r²SCAN+rVV10", "program": "dft", "energy_above_hull_meV_per_atom": 39, "magnetic_order": "none"}, "notes_on_the_results": {"notes": ["By Löwdin's projections, B's p orbital along the axis of Vzz holds 0.79 electrons, and the two across it 0.77 each on average. These counts move charge from anions to cations, so they compare only between sites with like neighbours, and to about 0.03 electron. In our tests an imbalance of under 0.2 electron followed the gradient poorly.", "Where the asymmetry is near 1, Vzz's sign and axis say little."]}, "run_times": {"this_property": ["r²SCAN+rVV10 single point with electric field gradients (14 atoms, 120 k-points): 14 s on 16 vCPUs (AMD EPYC).", "r²SCAN+rVV10 single point (14 atoms, 120 k-points): 18 s on 16 vCPUs (AMD EPYC).", "Together these used 8.5 vCPU-minutes."]}}